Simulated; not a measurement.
{"formula": "YSc3Zr2", "space_group": "Cmcm", "property": "electric field gradients and quadrupole couplings", "method": {"name": "r²SCAN", "program": "dft", "known_error": "In our tests on 74 crystals, none a known magnet or with a U, 83 quadrupole couplings lay typically 10% from the measured ones, but small ones can be far off, and in four salts with nearly degenerate d orbitals Fe's Mössbauer splittings were mostly 1.6 to 3 times too large."}, "notes": ["The gradients are for atoms at rest. Vzz is the tensor's principal value of largest size. A coupling is the size of eQVzz/h, for the isotope's tabulated quadrupole moment Q (Stone, IAEA, INDC(NDS)-0833, 2021). A site's number counts its element's sites in the structure's order.", "The gradients are those of the magnetic state, whose order, uneven filling of the orbitals or slight distortion can give a site a gradient or an asymmetry that the structure's symmetry forbids. Where it makes a site's atoms differ, the largest is given. An NQR line leaves out the hyperfine field of that order, which would split it."], "caution": "Some of these results are doubtful; see the notes after them.", "values": {"sites": {"Y": {"Vzz_1e21_V_per_m2": -7.96, "asymmetry": 0.78}, "Sc1": {"Vzz_1e21_V_per_m2": -1.49, "asymmetry": 0.62, "Vzz_axis": "along b", "isotope": "45Sc", "quadrupole_coupling_size_MHz": 7.94, "highest_NQR_line_MHz": 1.63}, "Sc2": {"Vzz_1e21_V_per_m2": 1.89, "asymmetry": 0.4, "Vzz_axis": "along c", "isotope": "45Sc", "quadrupole_coupling_size_MHz": 10.1, "highest_NQR_line_MHz": 2.12}, "Zr1": {"Vzz_1e21_V_per_m2": -4.22, "asymmetry": 0.72, "isotope": "91Zr", "quadrupole_coupling_size_MHz": 17.9, "highest_NQR_line_MHz": 4.97}, "Zr2": {"Vzz_1e21_V_per_m2": 3.31, "asymmetry": 0.65, "isotope": "91Zr", "quadrupole_coupling_size_MHz": 14.1, "highest_NQR_line_MHz": 3.95}}}, "structure": {"cell": {"a": 3.331, "b": 17.647, "c": 10.454}, "sites": [["Y", "4c", 0, 0.2211, 0.25], ["Sc", "4c", 0, 0.8992, 0.25], ["Sc", "8f", 0, 0.3446, 0.0071], ["Zr", "4a", 0, 0, 0], ["Zr", "4c", 0, 0.5545, 0.25]], "relaxed_in": "r²SCAN", "starting_structure": "a calculated one from the Alexandria database"}, "ground_state": {"method": "r²SCAN", "program": "dft", "energy_above_hull_meV_per_atom": 76, "magnetic_order": "antiferromagnetic", "kind_of_order_is_decided_in_this_method": false}, "notes_on_the_results": {"notes": ["At Y, Zr1 and Zr2, a coarser mesh of k-points may change the gradient by up to a quarter, or by 0.04 × 10²¹ V/m² where it is small.", "The remaining notes are on the crystal's structure and ground state.", "The magnetic order is undecided, since the lowest states are too close to rank with confidence. Only some starts reach its moments, and DFT often gives such a metal moments that the real one lacks, so this one's may not be real."]}, "run_times": {"this_property": ["r²SCAN single point with electric field gradients, 2 runs (24 atoms, spin-polarised): 2.3 min (144 k-points) and 4.2 min (320 k-points) on 16 vCPUs (AMD EPYC)."]}}